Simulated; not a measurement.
{"material": "amorphous La₀.₉Y₀.₁O₁.₅ on 4H-SiC", "family": "amorphous insulators on GaN and silicon carbide", "design": {"channel": "4H-SiC", "host": "La", "guest": "Y", "share": 0.1, "nitrogen": 0}, "what": "band alignment of amorphous La₀.₉Y₀.₁O₁.₅ on 4H-SiC(0001)", "method": "The line-up is the mean of the stacks that pass their tests, in r²SCAN, and the insulator's edges are the median of 4 vibrating cells in dielectric-dependent PBE0. All were quenched with the learned potential PET-MAD. The channel's edges are HSE06's, with spin–orbit coupling. The code is our DFT code, but for the channel's lattice and spin–orbit shift and the permittivity, which are VASP's. The interfaces are abrupt, with no interlayer. A stack has a gap if r²SCAN gives it over 0.3 eV at its one k-point. The others are averaged in, and the barriers are unsound if they are the majority. VASP is version 6.6.1, in our patched build r9 for the channel, and its unpatched build for the permittivity. Stacks and cells of the glass are tested by their structures, with limits of our own, and those that fail are left out of the means. A stack fails if no chain of bonds leads through its insulator, if it holds a molecule of N₂, or if it partly crystallised. A cell of the glass fails for either of the last two reasons, and also counts as partly crystallised if neighbouring cations' bond-order vectors q₆ overlap by over 0.5 on average. One with a bond between two anions is also run in r²SCAN on 2×2×2 k-points, and fails unless it has a gap of at least 0.5 eV there. Any that fail several tests are counted under only one. The method's own check against measurements was made without these tests. Here fewer than three stacks passed, which is too few for a mean. In 1 of the 4 cells of the glass that count, the relaxation stopped with a force of over 0.1 eV/Å left. The largest is 0.15 eV/Å. The optical permittivity is from r²SCAN in VASP.", "check_against_measurements": {"summary": "Barriers for holes were compared with 18 photoemission values from three groups, mostly of simple oxides on GaN. A change of insulator within one group's values was 0.63 eV off, against 1.03 eV for predicting no change, but among the metal oxides alone it was hardly better than predicting no change. Barriers for electrons failed the same check (1.6 eV off, no better than no change), and oxynitrides, the interface's own dipole and the other properties are unchecked.", "properties": {"barrier for holes": {"bar": "missed, with an error in a change of 0.63 eV, where 0.5 was allowed and predicting no change gives 1.03", "least_change_taken_as_resolved": "0.65 eV"}}, "failed": {"barrier for electrons": "an error in a change of 1.63 eV, against a bar of 0.50 and 1.60 for predicting no change"}}, "known_limit": "Against 12 measured cases on GaN and SiC, ten of this method's conduction edges were within about 0.8 eV, as often high as low. MgO's was about 3 eV too low, and that of an oxide of Al and Ti 1.5 eV too high. So a change in the barrier for electrons between insulators was no better than predicting none.", "caveats": ["By our own rule, a cell is partly crystallised if its cations' strongest Bragg peak is over half a perfect crystal's. Glassy ones have 0.15 to 0.4 of it, and some lie between.", "The hybrid's gaps of these glasses can miss those of real films by about 2 eV either way. Silica's is 9.9 eV against a measured 8.9 (Afanas'ev and Stesmans, 2000), and MgO's barriers on GaN are 2.3 eV for holes and 0.1 for electrons, against a measured 1.2 and 2.8 (Supardan and colleagues, 2019)."], "percent_of_stacks_with_a_gap": null, "channel_gap_ev": 3.137, "values": {"electron_barrier_ev": null, "hole_barrier_ev": null, "insulator_gap_ev": 5.094, "density_g_cm3": 5.862, "optical_permittivity": 4.108}, "standard_errors_of_sampling": {"electron_barrier_ev": null, "hole_barrier_ev": null, "insulator_gap_ev": 0.077, "density_g_cm3": 0.084, "optical_permittivity": 0.062}, "tests_of_the_structures": {"stacks": {"calculated": 10, "passed": 0, "partly_crystallised": 10}, "cells_of_the_glass": {"calculated": 6, "passed": 4, "partly_crystallised": 2}}, "definitions": "The barrier for holes is the channel's valence edge less the insulator's, and that for electrons is the insulator's conduction edge less the channel's. By our own rule, the glass's valence edge passes over one filled level for every 20 anions, which in oxides usually puts it 0.2 to 0.7 eV under the highest, and with nitrogen can put it further. Its conduction edge passes over up to as many empty levels that are spread over fewer than ten atoms.", "notes_on_the_results": {"why_null": "Values of percent_of_stacks_with_a_gap, electron_barrier_ev and hole_barrier_ev that aren't known to be sound are left out."}, "run_times": ["r²SCAN and HSE06 on the channel's crystal in our DFT code (8 atoms): 8 s on 16 vCPUs (Intel Xeon).", "melt, quench and vibrations of the glass with PET-MAD, 6 runs (95 atoms): 1,788 to 1,852 s each on 4 vCPUs (AMD EPYC).", "r²SCAN relaxation of the glass in our DFT code, 6 runs (95 atoms): 297 to 774 s each on 16 vCPUs (AMD EPYC, Intel Xeon).", "levels of the glass in our DFT code, once with HSE06 and twice with dielectric-dependent PBE0, 6 runs (95 atoms): 332 to 578 s each on 16 vCPUs (AMD EPYC, Intel Xeon).", "melt and quench of the insulator on the channel with PET-MAD, 10 runs (265 atoms): 1,187 to 1,265 s each on 16 vCPUs (AMD EPYC).", "r²SCAN relaxation of the stack in our DFT code, 10 runs (361 atoms): 265 to 736 s each on 16 vCPUs (AMD EPYC, Intel Xeon)."]}